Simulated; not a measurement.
{"material": "Fd-3m TiW(111) [bcc (111)] on Fm-3m LaMg₃(111)", "family": "joints between two conductors", "design": {"substrate": "LaMg3", "film": "TiW", "fit": 1}, "method": "One abrupt interface between two stoichiometric slabs in vacuum, at 0 K, with the film strained to the substrate. Indices are on the axes of each space group's standard setting. Each crystal was relaxed beforehand in r²SCAN+rVV10 in VASP. The learned potential PET-MAD ranked its faces and endings, and with D3 chose the arrangement, and but for magnetic metals and some other magnets set the film's thinning and inner displacements and each slab's far face, which DFT holds as they are. r²SCAN+rVV10 in our DFT code (PAW, 480 eV, dipole correction) relaxed up to 6 Å on each side of the interface, and the same atoms of each slab alone, for up to three pairs of endings. The values are those of the pair with the highest work of separation less the cost of its two cuts, which is the potential's less what the bare slabs gain in DFT.", "check_against_measurements": {"summary": "The works were compared with published values for 30 pairs. The 6 pairs of solid elements, whose values rest on estimated surface energies, were 0.27 J/m² off (root mean square), but the 24 of a metal on a carbide, nitride or boride, mostly measured as liquid drops and then raised by 28% (the median by which the solid metals' calculated surface energies exceed their liquids' measured surface tensions), were 1.3 J/m² too high on average, and their differences hardly beat predicting none (1.15 against 1.26 J/m²). The work functions of 41 faces, nearly all of elements, were 0.31 eV off, and 0.11 eV too low on average. Works between other compounds, and the distance, are unchecked. About a fifth of the library was added after this comparison: most of its magnets, ordered alloys and semimetals, every crystal of over 24 atoms, and those with Pr, Nd or a noble gas.", "properties": {"work of separation": {"bar": "missed, with an error in a change of 1.18 J/m², against a bar of 0.45 and 1.44 for predicting no change", "least_change_taken_as_resolved": "1.45 J/m²"}, "contact potential": {"bar": "missed, with an error in a change of 0.41 eV, against a bar of 0.30 and 0.82 for predicting no change", "least_change_taken_as_resolved": "0.45 eV"}}}, "warnings": ["Under this face, TiW's ordered cell has planes with unlike shares of Ti and W, where a random alloy's are alike. So its bare levels and the values belong to this ordering and ending, and needn't be the alloy's.", "TiW is a small ordered cell, which stands for a crystal whose mixed atoms are usually disordered.", "Nothing tests how far the two crystals would react in time, or whether this interface could be grown. Other faces, endings or oxygen contents can give very different values."], "caution": "Some of these results are doubtful; see the notes after them.", "substrate": {"formula": "LaMg3", "space_group": "Fm-3m", "lattice_lengths_A": [7.47, 7.47, 7.47], "face": "(111)", "cells_in_the_ending": 1, "outer_planes_before_relaxing": "La, Mg at 1.1 Å, Mg at 2.2 Å", "on_the_relaxed_bare_face": "each element's outermost atom lies at a depth of 0.0 Å for Mg and 1.1 Å for La", "bare_work_function_eV": 3.37}, "film": {"formula": "TiW", "space_group": "Fd-3m", "lattice_lengths_A": [6.341, 6.341, 6.341], "face": "(111)", "cells_in_the_ending": 1, "outer_planes_before_relaxing": "W, W at 0.9 Å, Ti at 1.8 Å, Ti at 2.7 Å", "on_the_relaxed_bare_face": "each element's outermost atom lies at a depth of 0.0 Å for W and 1.4 Å for Ti", "note": "The lattice lengths are the unstrained crystal's, and the bare levels the strained film's.", "bare_work_function_eV": 4.49}, "fit": "4 cells of TiW(111) on 3 of LaMg₃(111), with [1-10] along [1-21], in 72.5 Å² and 100 atoms; the film is strained by +2.0% and +2.0% in the plane and −2.1% along its normal", "values": {"work_of_separation_J_per_m2": 3.09, "shortest_distance_across_A": 2.85, "contact_potential_eV": 1.12}, "standard_errors": {"work_of_separation_J_per_m2": 0.04, "contact_potential_eV": 0.11, "shortest_distance_across_A": 0.1}, "definitions": {"work_of_separation_J_per_m2": "The energy to part the interface into two relaxed slabs, with the film still strained.", "shortest_distance_across_A": "The shortest distance between an atom of the substrate and one of the film.", "contact_potential_eV": "The film's work function less the substrate's, on the bare faces that join.", "standard_errors": "Rough allowances for tied endings, a field in a slab, charge in r²SCAN's bands or a semimetal's gap on the k-mesh. They aren't statistical, and leave out the method's own error."}, "search": ["the learned potential PET-MAD, with D3's dispersion, relaxed 72 placings of 9 pairs of endings, and has a work of separation of 3.18 J/m² for this one", "LaMg₃ ends, before relaxing and in one cell of its face, in La, Mg at 1.1 Å, Mg at 2.2 Å", "TiW ends, before relaxing and in one cell of its face, in W, W at 0.9 Å, Ti at 1.8 Å, Ti at 2.7 Å", "TiW's indices are on its ordered cell's axes, and its (111) is the (111) face of its parent bcc"], "other_endings": ["in the same DFT with LaMg₃ ending in Mg, La at 1.1 Å, Mg at 2.2 Å, which ranks 0.12 J/m² behind: contact potential +0.90 eV and work of separation 3.01 J/m², with a bare work function of 3.59 eV for LaMg₃ and Ti–Mg nearest across (its joined cell's furthest atom, of Mg, moved 3.04 Å; less sure, for a rearranged joined cell, a rearranged bare slab and a slab that may have changed form)", "in the same DFT with LaMg₃ ending in Mg, La at 1.1 Å, Mg at 2.2 Å and TiW ending in Ti, W at 0.9 Å, W at 1.8 Å, Ti at 2.7 Å, which ranks 0.36 J/m² behind: contact potential −0.30 eV and work of separation 2.63 J/m², with a bare work function of 3.59 eV for LaMg₃, a bare work function of 3.29 eV for TiW and Ti–Mg nearest across (its joined cell's furthest atom, of Mg, moved 3.04 Å; less sure, for a rearranged joined cell and a rearranged bare slab)", "another pair of endings ties with the first, in this ranking or in the potential's alone, so its values could have come first"], "bonding": "shortest distance across 2.85 Å (W–Mg, the film's atom first); contacts within 1.17 times their covalent radii and 0.7 Å of both atoms' shortest: W–Mg 12.4 per nm² at 2.85–3.24 Å, W–La 17.9 per nm² at 3.02–3.55 Å, Ti–La 4.1 per nm² at 3.24–3.26 Å", "structure": {"cell_A": [[0.0, 9.148, 0.0], [-7.923, -4.574, 0.0], [0.0, 0.0, 40.32]], "symbols": "Mg Mg Mg La Mg Mg Mg La Mg Mg Mg La Mg Mg Mg La Mg Mg Mg La Mg Mg Mg La Mg Mg Mg La Mg Mg Mg La Mg Mg Mg La Ti Ti W W Ti Ti W W Ti Ti W W Ti Ti W W Ti Ti W W Ti Ti W W Ti Ti W W Ti Ti W W Ti Ti W W Ti Ti W W Ti Ti W W Ti Ti W W Ti Ti W W Ti Ti W W Ti Ti W W Ti Ti W W", "substrate_atoms": 36, "positions_from_the_learned_potential_A": [[-2.64, 1.53, 6.9], [-5.28, 3.05, 8.15], [-5.28, 0.0, 8.43], [-2.64, 1.53, 9.98], [-5.28, 3.05, 11.18], [-5.28, 0.0, 12.17], [-2.64, 1.52, 13.24], [-5.25, 3.05, 14.44], [-5.33, 0.02, 15.58], [-2.65, 1.52, 16.53], [-6.2, 1.45, 18.37], [-4.03, -0.98, 18.56], [-5.28, -3.04, 6.9], [-7.92, -1.52, 8.15], [-7.92, 4.58, 8.43], [-5.28, -3.04, 9.98], [-7.92, -1.52, 11.18], [0.0, 0.0, 12.17], [-5.28, -3.05, 13.24], [-0.02, 3.02, 14.44], [-7.92, 4.53, 15.57], [-5.29, -3.05, 16.11], [-0.98, 4.6, 18.36], [-7.73, -2.96, 18.55], [-7.92, 1.53, 6.9], [-2.64, 7.63, 8.15], [-2.64, 4.58, 8.43], [-7.92, 1.53, 9.98], [-2.64, -1.52, 11.18], [-2.64, 4.57, 12.17], [-7.92, 1.52, 13.24], [-2.67, -1.49, 14.45], [-2.62, 4.59, 15.58], [-0.01, 6.1, 16.03], [-0.87, 7.68, 18.34], [-4.16, 3.93, 18.55], [-2.66, 1.52, 33.42], [-3.97, -0.77, 32.55], [-1.33, 8.38, 31.83], [-2.66, 1.52, 30.89], [-3.98, -0.77, 29.95], [-1.34, -0.77, 29.07], [-2.66, 1.51, 28.19], [-3.98, -0.77, 27.29], [-1.34, -0.77, 26.39], [-2.66, 1.51, 25.5], [-3.98, -0.77, 24.6], [-1.35, -0.76, 23.71], [-2.66, 1.52, 22.8], [-3.98, -0.78, 21.85], [-1.36, -0.72, 21.03], [-2.66, 1.51, 20.19], [-2.66, 6.09, 33.42], [-3.97, 3.8, 32.55], [-1.33, 3.8, 31.83], [-2.66, 6.09, 30.89], [-3.98, 3.8, 29.95], [-1.34, 3.8, 29.07], [-2.66, 6.09, 28.19], [-3.98, 3.8, 27.29], [-1.34, 3.8, 26.39], [-2.66, 6.09, 25.5], [-3.98, 3.79, 24.6], [-1.35, 3.79, 23.71], [-2.64, 6.09, 22.84], [-3.99, 3.81, 21.85], [-1.38, 3.76, 21.03], [-2.66, 6.1, 20.35], [-6.62, -0.77, 33.42], [-0.01, 1.51, 32.55], [-5.29, 6.09, 31.83], [-6.62, -0.77, 30.89], [-0.02, 1.51, 29.95], [-5.3, -3.06, 29.07], [-6.62, -0.77, 28.19], [-0.02, 1.51, 27.29], [-5.3, -3.06, 26.39], [-6.62, -0.77, 25.5], [-0.03, 1.51, 24.6], [-5.3, 6.08, 23.73], [-6.64, -0.75, 22.84], [-0.01, 1.52, 21.85], [-5.3, 6.08, 21.09], [-6.63, -0.78, 20.34], [-6.62, 3.8, 33.42], [-0.01, 6.09, 32.55], [-5.29, 1.52, 31.83], [-6.62, 3.8, 30.89], [-0.02, 6.09, 29.95], [-5.3, 1.51, 29.07], [-6.62, 3.8, 28.19], [-0.02, 6.09, 27.29], [-5.3, 1.51, 26.39], [-6.62, 3.8, 25.5], [-0.02, 6.09, 24.57], [-5.29, 1.51, 23.72], [-6.63, 3.78, 22.84], [-0.02, 6.09, 21.68], [-5.24, 1.5, 21.04], [-6.61, 3.8, 20.34]], "relaxed_positions_A": [[-2.64, 1.53, 6.9], [-5.28, 3.05, 8.15], [-5.28, 0.0, 8.43], [-2.64, 1.53, 9.98], [-5.28, 3.05, 11.18], [-5.28, 0.0, 12.17], [-2.64, 1.52, 13.24], [-5.27, 3.07, 14.46], [-5.3, 0.03, 15.61], [-2.64, 1.52, 16.53], [-6.26, 1.37, 18.41], [-3.99, -1.0, 18.67], [-5.28, -3.04, 6.9], [-7.92, -1.52, 8.15], [-7.92, 4.58, 8.43], [-5.28, -3.04, 9.98], [-7.92, -1.52, 11.18], [0.0, 0.0, 12.17], [-5.28, -3.05, 13.24], [-0.02, 3.05, 14.47], [-7.94, 4.56, 15.6], [-5.3, -3.03, 16.13], [-1.02, 4.61, 18.36], [-7.73, -2.96, 18.66], [-7.92, 1.53, 6.9], [-2.64, 7.63, 8.15], [-2.64, 4.58, 8.43], [-7.92, 1.53, 9.98], [-2.64, -1.52, 11.18], [-2.64, 4.57, 12.17], [-7.92, 1.52, 13.24], [-2.67, -1.49, 14.44], [-2.64, 4.6, 15.61], [-0.01, 6.11, 16.04], [-0.81, 7.63, 18.39], [-4.23, 3.89, 18.65], [-2.64, 1.53, 33.48], [-3.96, -0.76, 32.61], [-1.32, 8.39, 31.88], [-2.65, 1.53, 30.95], [-3.97, -0.76, 30.01], [-1.33, -0.76, 29.13], [-2.65, 1.53, 28.24], [-3.97, -0.76, 27.35], [-1.33, -0.76, 26.45], [-2.65, 1.53, 25.55], [-3.96, -0.76, 24.65], [-1.34, -0.76, 23.78], [-2.65, 1.51, 22.88], [-3.97, -0.79, 21.91], [-1.37, -0.7, 21.07], [-2.65, 1.51, 20.31], [-2.64, 6.1, 33.48], [-3.96, 3.81, 32.61], [-1.32, 3.82, 31.88], [-2.65, 6.1, 30.95], [-3.97, 3.82, 30.01], [-1.33, 3.82, 29.13], [-2.65, 6.1, 28.24], [-3.97, 3.82, 27.35], [-1.33, 3.82, 26.45], [-2.65, 6.1, 25.55], [-3.97, 3.79, 24.66], [-1.34, 3.8, 23.77], [-2.63, 6.08, 22.9], [-3.99, 3.78, 21.9], [-1.39, 3.73, 21.06], [-2.65, 6.08, 20.47], [-6.6, -0.76, 33.48], [0.0, 1.53, 32.61], [-5.28, 6.11, 31.88], [-6.61, -0.76, 30.95], [-0.01, 1.53, 30.01], [-5.29, -3.05, 29.13], [-6.61, -0.76, 28.24], [-0.01, 1.53, 27.35], [-5.29, -3.05, 26.45], [-6.61, -0.76, 25.55], [-0.02, 1.52, 24.65], [-5.29, 6.09, 23.78], [-6.63, -0.76, 22.9], [-0.02, 1.51, 21.9], [-5.29, 6.08, 21.16], [-6.61, -0.77, 20.47], [-6.6, 3.82, 33.48], [0.0, 6.1, 32.61], [-5.28, 1.53, 31.88], [-6.61, 3.82, 30.95], [-0.01, 6.1, 30.01], [-5.29, 1.53, 29.13], [-6.61, 3.82, 28.24], [-0.01, 6.1, 27.35], [-5.29, 1.53, 26.45], [-6.61, 3.82, 25.55], [-0.01, 6.09, 24.61], [-5.28, 1.52, 23.78], [-6.63, 3.77, 22.9], [-0.02, 6.07, 21.69], [-5.21, 1.49, 21.07], [-6.64, 3.78, 20.48]], "largest_force_eV_per_A": 0.027}, "notes_on_the_results": {"warnings": ["The joined cell has rearranged, moving an atom of Mg in LaMg₃ by 2.1 Å, and another search could end elsewhere.", "Alone, the slab of LaMg₃ has rearranged, moving an atom of Mg by 3.6 Å. Its bare levels are that slab's, and the work is measured against it."]}, "run_times": ["structure search with the learned potential PET-MAD and D3 (100 atoms): 271 s on 16 vCPUs (AMD EPYC).", "r²SCAN+rVV10 relaxation of a slab in our DFT code, 7 runs (36 to 100 atoms): 76 to 435 s each on 16 vCPUs (Intel Xeon).", "r²SCAN+rVV10 single point of a slab in our DFT code, 7 runs (36 to 100 atoms): 60 to 445 s each on 16 vCPUs (Intel Xeon)."]}